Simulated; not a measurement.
{"formula": "Pt3Bi4", "space_group": "C2/m", "property": "Bader charges", "method": {"name": "r²SCAN+rVV10, with Bader's analysis of the density", "program": "our DFT code", "known_error": "In our tests on over 100 crystals, our DFT code's and VASP's mean charges of an element differed by 0.01 e in the median, and by about 0.3 e at most, in perchlorates, where our DFT code's match a calculation with all the electrons."}, "notes": ["Sites are numbered by element in the order of the structure's list, and are given only where an element's atoms differ by 0.05 e or more.", "A Bader charge is not an oxidation state: in a salt it's usually smaller, and in an alloy it also counts how the atoms share the space.", "Our own script averages the atoms' charges, and gives any maximum of the density on a bond between two like atoms of a non-metal or metalloid to those atoms.", "Electrons between the atoms, as in an electride, count as an atom's unless the density has a maximum there.", "The values leave out spin–orbit coupling."], "structure": {"cell": {"a": 13.201, "b": 4.23, "c": 7.193, "beta": 121.24}, "sites": [["Pt", "2a", 0, 0, 0], ["Pt", "4i", 0.2551, 0, 0.2711], ["Bi", "4i", 0.1188, 0, 0.4652], ["Bi", "4i", 0.3696, 0, 0.0344]], "relaxed_in": "r²SCAN+rVV10", "starting_structure": "a calculated one from the Alexandria database"}, "values": {"mean_charges_e": {"Pt": -0.78, "Bi": 0.58}, "charges_of_unlike_sites_e": {"Pt1": -0.7, "Pt2": -0.82, "Bi1": 0.56, "Bi2": 0.61}, "mean_basin_volumes_Å3": {"Pt": 23.0, "Bi": 25.7}}, "ground_state": {"method": "r²SCAN+rVV10", "program": "our DFT code", "energy_above_hull_meV_per_atom": 25, "magnetic_order": "none"}, "run_times": {"this_property": ["Our DFT code, r²SCAN+rVV10 single point with Bader charges (7 atoms, 540 k-points): 16 s on 16 vCPUs (AMD EPYC)."]}}